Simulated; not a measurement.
{"formula": "Pb2ZrTiO6", "space_group": "Cm", "property": "surface energy and band edges", "of": {"face": "(1 1 1)", "terminations": ["half a plane of Pb, with O at 0.22 Å beneath it as cut", "half a plane of Pb, with O at 0.68 Å beneath it as cut"]}, "method": {"name": "r²SCAN on a slab", "program": "dft"}, "notes": ["Those differ slightly, which adds to the error of any difference between the runs, and can by itself fail a check.", "The cut leaves half of one plane on each side, and a face that ends in a whole plane can have very different values.", "The slab's two sides differ, so its energy and stress are their means, and any pair of numbers is in the order of the terminations.", "The slab is bare and stoichiometric. A learned potential (PET-OMat) chose its cut.", "The values leave out spin–orbit coupling.", "The remaining notes are on the crystal's structure and ground state.", "In a wide-gap oxide of Ti, V, Nb, Ta, Mo or W, the gap in r²SCAN is typically 0 to 15% below the measured edge of absorption, by our tests.", "With spin–orbit coupling a gap in r²SCAN is usually too narrow, so it needn't be nearer the real one than the gap without."], "caution": "Some of these results are doubtful; see the notes after them.", "structure": {"cell": {"a": 5.962, "b": 5.804, "c": 7.983, "beta": 90.44}, "sites": [["Pb", "2a", 0, 0, 0], ["Pb", "2a", 0.001, 0, 0.5207], ["Zr", "2a", 0.4454, 0, 0.2727], ["Ti", "2a", 0.4693, 0, 0.7731], ["O", "2a", 0.3984, 0, 0.0136], ["O", "2a", 0.4001, 0, 0.5399], ["O", "4b", 0.1559, 0.2506, 0.7797], ["O", "4b", 0.1641, 0.2363, 0.2844]], "relaxed_in": "r²SCAN", "starting_structure": "a calculated one from the Materials Project", "slab": {"atoms": 100, "thickness_A": 18.4, "surface_cell": {"a": 8.32, "b": 9.02, "gamma": 89.0}}}, "values": {"mean_surface_energy_J_per_m2": null, "ionisation_energy_eV": null, "electron_affinity_eV": null}, "ground_state": {"method": "r²SCAN", "program": "dft", "energy_above_hull_meV_per_atom": 29, "magnetic_order": "none"}, "notes_on_the_results": {"notes": ["As cut, the slab has an electric field inside, from a polar cut or from charge that passes between its sides, and it wasn't relaxed. Another termination of this face needn't have one. Such a field tilts a slab's levels, and makes its energy depend on its thickness. So its figures are unreliable, and none is given as a value.", "The cut breaks 6.7 Pb–O (2.38 to 2.69 Å), 5.3 Ti–O (1.90 to 2.37 Å) and 2.7 Zr–O (2.01 Å) bonds per nm², besides 8.0 Pb–O (2.82 to 2.97 Å) contacts, for the two new faces together.", "The remaining notes are on the crystal's structure and ground state.", "The crystal's relaxation began in space group P1 with 10 atoms in the primitive cell, and ended within 0.03 Å of the higher symmetry of space group Cm.", "Another structure of this formula, one from the Materials Project in space group P4mm, lies 8 meV per atom below the crystal."], "on_the_method": {"known_error": "None applies, since it gives no value."}}, "run_times": {"this_property": ["The learned potential PET-OMat, first guess at the structure, which DFT may not use (10 atoms): 11 s on 4 vCPUs (AMD EPYC).", "The learned potential PET-OMat, screening and relaxations of candidate slabs, 6 runs (at most 128 atoms): from 50 s (1 face) to 5.4 min (12 faces) on 16 vCPUs, summing to 13 min.", "r²SCAN single point, 2 runs (30 atoms, cell with vacuum): 38 s (25 k-points) and 2.8 min (169 k-points) on 16 vCPUs (AMD EPYC).", "r²SCAN single point, 5 runs: from 16 s (10 atoms, 108 k-points) to 31 s (20 atoms, 54 k-points) on 4 vCPUs (AMD EPYC), summing to 1.8 min.", "r²SCAN single point, 29 runs: from 9 s (20 atoms, 63 k-points) to 8.4 min (100 atoms, 49 k-points, cell with vacuum) on 16 vCPUs, summing to 48 min.", "r²SCAN relaxation in a fixed cell, 4 runs (9 k-points, cell with vacuum): from 31 s (40 atoms, 8 steps) to 82 s (60 atoms, 9 steps) on 16 vCPUs (AMD EPYC), summing to 3.6 min.", "r²SCAN single point with band energies, 2 runs (60 atoms, 12 k-points, bands at 29 k-points, cell with vacuum): 87 to 88 s each on 16 vCPUs (AMD EPYC).", "r²SCAN single point with band energies, 2 runs (10 atoms, bands at 1 k-point): 12 s (50 k-points) and 13 s (60 k-points) on 4 vCPUs (AMD EPYC).", "HSE06 single point with band energies (10 atoms, 50 k-points, bands at 4 k-points): 19 s on 16 vCPUs (AMD EPYC).", "HSE06 single point, 2 runs (40 atoms, 6 k-points, cell with vacuum): 17 to 19 min each on 16 vCPUs (AMD EPYC).", "Together these used 29 vCPU-hours.", "These runs were for 11 cuts of its faces together."]}}